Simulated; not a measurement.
{"formula": "SrY2O4", "space_group": "Cmcm", "property": "elastic stiffness", "method": {"name": "r²SCAN, from the stresses under strains of about 1% with the atoms relaxed, at 0 K", "program": "dft", "known_error": "In our tests of r²SCAN on semiconductors and insulators without moments, the bulk modulus was typically 6% from the measured one (167 crystals), and the shear modulus 4%, mostly too high (57)."}, "notes": ["The constants are the independent ones, in Voigt's notation, with x along a and y in the plane of a and b.", "The first three moduli are a polycrystal's, as Hill's means of Reuss's and Voigt's bounds, and they give the sound speeds and the Debye temperature. The hydrostatic bulk modulus is a single crystal's, in the limit of zero pressure. The minimum conductivity is Cahill's estimate of what vibrations alone would carry in the same solid fully disordered, at high temperature, and isn't the crystal's.", "An elastically stable crystal can still have unstable vibrations.", "The remaining notes are on the crystal's structure and ground state.", "The gap in r²SCAN is typically 20 to 30% too narrow, by our tests."], "values": {"bulk_modulus_GPa": 128, "shear_modulus_GPa": 63.2, "young_modulus_GPa": 163, "poisson_ratio": 0.29, "elastically_stable": true, "elastic_constants_GPa": {"C11": 273, "C12": 65.9, "C13": 56.9, "C22": 229, "C23": 103, "C33": 202, "C44": 79.2, "C55": 33.5, "C66": 66.4}, "density_g_per_cm3": 5.26, "hydrostatic_bulk_modulus_GPa": 128, "bulk_modulus_bounds_GPa": [128, 128], "shear_modulus_bounds_GPa": [58.7, 67.7], "universal_anisotropy_index": 0.77, "bulk_over_shear_modulus": 2.03, "young_moduli_along_x_y_z_GPa": [249, 172, 153], "linear_compressibilities_along_x_y_z_per_TPa": [2.47, 2.26, 3.1], "longitudinal_sound_speed_km_per_s": 6.36, "transverse_sound_speed_km_per_s": 3.47, "mean_sound_speed_km_per_s": 3.87, "debye_temperature_K": 468, "minimum_lattice_thermal_conductivity_W_per_m_K": 1.2}, "measured": ["Measured on SrY2O4 (Pnma): Debye temperature 471 K (ceramic, from elastic constants, 98.8% dense, sound velocity).", "Measured on SrY2O4 (Pnma): Debye temperature 471 K (polycrystal, from elastic constants, from room-temperature sound velocities, ultrasonic pulse-echo).", "Measured on SrY2O4 (orthorhombic, Pnma): Young's modulus 162 GPa.", "Measured on SrY2O4 (CaFe2O4 type, orthorhombic, Pnma): Young's modulus 162 GPa (ceramic, 298 K, about 99% dense, ultrasonic pulse-echo).", "Measured on SrY2O4 (Pnma): Young's modulus 162 GPa (polycrystal, 298 K, 98.8% dense, ultrasonic pulse-echo).", "Measured on SrY2O4 (Pnma): density 5.28 g/cm³ (polycrystal, 298 K, 98.8% dense, geometric measurement).", "Measured on SrY2O4 (Pnma): density 5.28 g/cm³ (ceramic, 298 K, bulk density of sintered sample, 98.8% dense).", "Measured on SrY2O4 (Pnma): longitudinal speed of sound 6.175 km/s (polycrystal, 99% dense, ultrasonic pulse-echo).", "Measured on SrY2O4 (Pnma): shear modulus 64 GPa (polycrystal, 99% dense, ultrasonic pulse-echo).", "Measured on SrY2O4 (Pnma): transverse speed of sound 3.479 km/s (polycrystal, 99% dense, ultrasonic pulse-echo)."], "structure": {"cell": {"a": 3.363, "b": 11.15, "c": 11.096}, "sites": [["Sr", "4c", 0, 0.1128, 0.25], ["Y", "8f", 0, 0.3669, 0.0727], ["O", "4a", 0, 0, 0], ["O", "4c", 0, 0.4545, 0.25], ["O", "8f", 0, 0.2645, 0.6087]], "relaxed_in": "r²SCAN", "starting_structure": "a calculated one from the Alexandria database"}, "ground_state": {"method": "r²SCAN", "program": "dft", "energy_above_hull_meV_per_atom": 32, "magnetic_order": "none"}, "notes_on_the_results": {"notes": ["The remaining notes are on the crystal's structure and ground state.", "The crystal lies 32 meV per atom above another structure of this formula, a measured one (COD 2002282) in space group Pnma."]}, "run_times": {"this_property": ["r²SCAN relaxation in a fixed cell for the elastic constants, 7 runs (14 atoms, 96 k-points): from 9 s (2 steps) to 15 s (5 steps) on 16 vCPUs (AMD EPYC), summing to 84 s."]}}